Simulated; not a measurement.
{"material": "AlN with Sr on 4.17% of the cation sites and Hf on 4.17% of the cation sites, stress-free", "series": ["AlN with 2 X on cation sites and 2 Hf on cation sites, in a cell of 48 formula units, stress-free: the element X changes", "AlN with 2 Sr on cation sites and 2 X on cation sites, in a cell of 48 formula units, stress-free: the element X changes", "AlN with n Sr on cation sites and n Hf on cation sites, in a cell of 48 formula units, stress-free: the number n changes"], "method": "Plane-wave PAW DFT in our DFT code, with static nuclei, in a neutral periodic cell of 48 formula units, Al44Sr2Hf2N48. Structures were searched with the learned potential PET-MAD, which also proposed the steps, and relaxed on r²SCAN+rVV10's forces at the k-point (¼, ¼, ¼). Values in r²SCAN, PBEsol and LDA are each relaxed again in that functional, on its own lattice, and HSE06's are single points on the r²SCAN+rVV10 structures. Energies, gaps and charges are taken on four k-points that include Γ, after a search for lower electronic states, which also tries spin in the main method, and in the others if the gap is narrow. A gap is between the last filled and the first empty level there, a defect's included. The smooth cutoff is centred at 570 eV, or 510 eV in HSE06. The cell's size and c/a are free, and it keeps its hexagonal shape. The cations are in one fixed quasi-random arrangement. Coordinations are Hoppe's effective ones, with their weighted bond lengths. The dopants' and vacancies' sites aren't searched again in the reversed state, so it can differ in energy. Uniform reversal is a climbing elastic band on which the columns of atoms along c are held in step. The atoms are otherwise free. A barrier is its top over the starting state. That top wasn't tested for a second unstable direction, so a lower way may lie beside it. The polarisation is half the charge that a reversal moves along c, by Berry phases. Those phases, and the images' and the reversed state's energies, are at (¼, ¼, ¼). The steepest slope is the field along c at which the band's own path would run downhill throughout. Nothing is relaxed in a field, so it only estimates the intrinsic coercive field. Real films switch by nuclei and moving walls, at lower fields. The free path holds no atoms, and its barrier depends on the cell's size. It was searched with PET-MAD, on which its way between the saddles rests. The other methods have only the saddle that is highest in the main one.", "known_errors": ["The checks against measurements give mean differences, for r²SCAN+rVV10 unless another method is named. Our marks were set beforehand. A value's is in brackets, and changes between compositions or stresses have to be within 50% of their size, with 80% going the right way.", "The polarisation, against the remanent one of AlScN, AlBN, AlYN, AlGdN, GaScN and ZnMgO films: 7% off on 15 values (mark 10%); the changes are 37% off; 6 of 6 go the right way. This met our marks.", "The steepest slope of a uniform reversal's energy against its polarisation, in stress-free cells, against alloy films' coercive fields: 4.0 times as large on 9 values (mark 50%). This missed our marks. In clamped AlScN it's 6 times. Films switch by nuclei and moving walls.", "That slope's relative changes, against those of coercive fields: the changes are 39% off; 12 of 14 go the right way. This met our marks.", "Barriers have no measured values. Other dopants weren't checked, nor the effects of vacancies.", "VASP's r²SCAN+rVV10 differs by 1% on 6 barriers (of 228 meV per formula unit on average).", "In undoped crystals, on 24 barriers (of 409 meV per formula unit on average), the differences from the RPA are 3% for r²SCAN+rVV10, 4% for r²SCAN, 8% for PBEsol, 4% for LDA and 2% for HSE06.", "The free path is searched twice, the second time harder, and the lower sound one is kept. ", "Our DFT code warns that the Berry phases' mesh is coarse, but 2×2×4 k-points changed 7 polarisations by 0.2% at most.", "Another quasi-random arrangement of the dopants changed 12 uniform barriers by 4% on average, and 19 meV per formula unit at most."], "starting_state": {"r²SCAN+rVV10": {"a_A": 3.161, "c_A": 5.023, "c_over_a": 1.589, "mean_u": 0.3841, "least_and_most_buckling_of_a_column_A": [0.3, 0.67], "volume_per_cation_site_A3": 21.73, "by_element": {"Al": {"coordination": 4.0, "bond_A": 1.899, "bader_charge_e": 2.5}, "Sr": {"coordination": 4.0, "bond_A": 2.352, "bader_charge_e": 1.4}, "Hf": {"coordination": 4.0, "bond_A": 2.04, "bader_charge_e": 2.35}, "N": {"coordination": 3.8, "bond_A": 1.904, "bader_charge_e": -2.44}}}, "gap_eV": {"r²SCAN+rVV10": 3.75, "HSE06": 4.52}}, "uniform_reversal": {"by the layered hexagonal structure": {"motion": "Each buckled layer flattens, and buckles the other way.", "barrier_meV_per_formula_unit": {"r²SCAN+rVV10": 239.2, "r²SCAN": 248.2, "PBEsol": 200.1, "LDA": 199.9, "HSE06": 235.0}, "polarisation_uC_per_cm2": {"r²SCAN+rVV10": 128.3, "r²SCAN": 128.1, "PBEsol": 127.3, "LDA": 129.3}, "steepest_slope_as_a_field_there_and_back_MV_per_cm": {"r²SCAN+rVV10": [29.3, 29.0], "r²SCAN": [29.9, 29.7], "PBEsol": [25.1, 24.9], "LDA": [25.6, 25.4]}, "reversed_state's_energy_meV_per_formula_unit": {"r²SCAN+rVV10": 12.8, "r²SCAN": 12.4, "PBEsol": 11.7, "LDA": 12.3}, "r²SCAN+rVV10": {"anions'_mean_travel_against_the_cations_A": 1.168, "effective_charge_of_an_anion_over_that_travel_e": -2.98, "images": {"charge_switched_uC_per_cm2": [0.0, 7.6, 19.4, 37.1, 63.2, 99.1, 148.7, 175.4, 201.4, 222.6, 237.8, 248.7, 256.7], "energy_meV_per_formula_unit": [0.0, 15.6, 60.3, 127.1, 195.0, 232.4, 239.2, 229.2, 189.0, 127.4, 69.4, 28.4, 12.8], "largest_force_left_eV_per_A": 0.06}}, "top": {"r²SCAN+rVV10": {"a_A": 3.335, "c_A": 4.281, "c_over_a": 1.283, "mean_u": 0.5175, "least_and_most_buckling_of_a_column_A": [-0.09, -0.05], "volume_per_cation_site_A3": 20.62, "by_element": {"Al": {"coordination": 4.4, "bond_A": 1.945, "bader_charge_e": 2.52}, "Sr": {"coordination": 4.9, "bond_A": 2.307, "bader_charge_e": 1.36}, "Hf": {"coordination": 4.8, "bond_A": 2.087, "bader_charge_e": 2.36}, "N": {"coordination": 4.3, "bond_A": 1.951, "bader_charge_e": -2.46}}}, "gap_eV": {"r²SCAN+rVV10": 3.05, "HSE06": 3.84}}}}, "lowest_free_path_found": {"search": "PET-MAD relaxed 10 paths, towards 1 reversed state. The one that was kept, by its r²SCAN+rVV10 top, began as the route by the layered hexagonal structure, taken by single columns. It has 22 high summits in PET-MAD, of which r²SCAN+rVV10 refined 1.", "barrier_meV_per_formula_unit": {"r²SCAN+rVV10": 77.6, "r²SCAN": 74.1, "PBEsol": 75.6, "LDA": 78.6, "HSE06": 74.0}, "r²SCAN+rVV10": {"barrier_eV_per_cell": 3.72, "barrier_over_the_lowest_uniform_one": 0.32, "columns_at_the_top": {"under a fifth of the way": 9, "on their way": 1, "over four fifths of the way": 14}}, "top": {"r²SCAN+rVV10": {"a_A": 3.17, "c_A": 5.084, "c_over_a": 1.604, "mean_u": 0.5232, "least_and_most_buckling_of_a_column_A": [-0.68, 0.71], "volume_per_cation_site_A3": 22.12, "by_element": {"Al": {"coordination": 3.9, "bond_A": 1.894, "bader_charge_e": 2.5}, "Sr": {"coordination": 4.1, "bond_A": 2.356, "bader_charge_e": 1.41}, "Hf": {"coordination": 4.0, "bond_A": 2.044, "bader_charge_e": 2.35}, "N": {"coordination": 3.8, "bond_A": 1.899, "bader_charge_e": -2.44}}}, "gap_eV": {"r²SCAN+rVV10": 3.33, "HSE06": 4.12}}}, "changes": {"from": "AlN, stress-free", "the barrier to uniform reversal by the layered hexagonal structure, in meV per formula unit": {"r²SCAN+rVV10": 13.0, "r²SCAN": 13.4, "PBEsol": 5.6, "LDA": 5.8, "HSE06": 11.4, "methods_agree_on_the_sign": "yes"}, "the barrier on the lowest free path found, in meV per formula unit": {"r²SCAN+rVV10": -17.4, "r²SCAN": -17.3, "PBEsol": -16.9, "LDA": -17.4, "HSE06": -18.0, "methods_agree_on_the_sign": "yes"}, "the polarisation that reverses by the layered hexagonal structure, in μC/cm²": {"r²SCAN+rVV10": -6.7, "r²SCAN": -6.6, "PBEsol": -6.5, "LDA": -6.7, "methods_agree_on_the_sign": "yes"}}, "r²SCAN+rVV10_structure_at_the_top_by_the_layered_hexagonal_structure": {"cell_A": [[10.006, 0.0, 0.0], [0.0, 11.554, 0.0], [0.0, 0.0, 8.562]], "fractional_positions": {"Al": "0.9986 0.0018 0.9686; 0.1628 0.2512 0.9676; 0.0000 0.1675 0.2143; 0.1594 0.4165 0.2063; 0.9952 0.0015 0.4650; 0.1609 0.2551 0.4664; 0.9999 0.1671 0.7196; 0.1570 0.4173 0.7263; 0.9961 0.5002 0.9679; 0.1612 0.7513 0.9667; 0.0018 0.6655 0.2149; 0.1603 0.9154 0.2123; 0.9927 0.4999 0.4649; 0.1579 0.7494 0.4665; 0.0007 0.6633 0.7183; 0.1584 0.9152 0.7208; 0.3287 0.9984 0.9672; 0.5039 0.2398 0.9751; 0.3296 0.1713 0.2059; 0.5069 0.4122 0.2114; 0.5057 0.2472 0.4572; 0.3302 0.1660 0.7286; 0.3288 0.5032 0.9669; 0.4992 0.7514 0.9556; 0.3281 0.6729 0.2070; 0.5002 0.9183 0.2091; 0.5017 0.7513 0.4795; 0.3254 0.6730 0.7257; 0.5048 0.9185 0.7244; 0.6713 0.9975 0.9689; 0.8334 0.2473 0.9666; 0.6715 0.1621 0.2159; 0.8373 0.4103 0.2151; 0.6729 0.9964 0.4646; 0.8344 0.2470 0.4671; 0.6711 0.1567 0.7179; 0.8401 0.4142 0.7181; 0.6748 0.5002 0.9612; 0.8387 0.7540 0.9569; 0.8376 0.9197 0.2162; 0.6785 0.4990 0.4711; 0.8407 0.7552 0.4769; 0.6737 0.6703 0.7155; 0.8374 0.9198 0.7170", "Sr": "0.3318 0.0055 0.4676; 0.5030 0.4075 0.7195", "Hf": "0.3286 0.5004 0.4639; 0.6692 0.6698 0.2201", "N": "0.9989 0.0044 0.2215; 0.1622 0.2528 0.2207; 0.0013 0.1661 0.4768; 0.1498 0.4166 0.4739; 0.9981 0.0035 0.7301; 0.1627 0.2530 0.7307; 0.9986 0.1675 0.9744; 0.1626 0.4181 0.9773; 0.9969 0.5009 0.2216; 0.1634 0.7483 0.2214; 0.9979 0.6618 0.4768; 0.1362 0.9038 0.4755; 0.9977 0.4994 0.7291; 0.1609 0.7508 0.7297; 0.9968 0.6655 0.9740; 0.1582 0.9140 0.9771; 0.3314 0.0005 0.1993; 0.5031 0.2437 0.2157; 0.3320 0.2047 0.4785; 0.5150 0.4157 0.4498; 0.3270 0.9959 0.7480; 0.5043 0.2134 0.7354; 0.3281 0.1708 0.9758; 0.5019 0.4196 0.9959; 0.3267 0.5041 0.2180; 0.4897 0.7540 0.2260; 0.3306 0.6781 0.4763; 0.5273 0.9052 0.4820; 0.3054 0.5134 0.7304; 0.5000 0.7461 0.7259; 0.3322 0.6712 0.9743; 0.5044 0.9144 0.9699; 0.6686 0.9959 0.2205; 0.8355 0.2475 0.2277; 0.6694 0.1620 0.4695; 0.8359 0.4122 0.4733; 0.6744 0.9956 0.7311; 0.8318 0.2486 0.7234; 0.6739 0.1622 0.9820; 0.8353 0.4120 0.9776; 0.6760 0.4946 0.2229; 0.8461 0.7563 0.2300; 0.6707 0.6664 0.4787; 0.8354 0.9189 0.4740; 0.6969 0.5132 0.7280; 0.8385 0.7546 0.7209; 0.6703 0.6712 0.9700; 0.8365 0.9152 0.9774"}}, "run_times": ["one route's r²SCAN+rVV10 relaxations and elastic bands in our DFT code, with starts and steps from PET-MAD (96 atoms): 608 s on 8 vCPUs (AMD EPYC 9755).", "a search for paths with PET-MAD, and its r²SCAN+rVV10 saddles in our DFT code, 2 runs (96 atoms): 2,845 to 7,350 s each on 16 vCPUs (AMD EPYC 9755).", "r²SCAN+rVV10 single points in our DFT code, with a search for lower electronic states and Bader charges (96 atoms): 630 s on 8 vCPUs (AMD EPYC 9755).", "the phases, bands and saddle relaxed again in r²SCAN, in our DFT code, with steps from PET-MAD (96 atoms): 351 s on 8 vCPUs (AMD EPYC 9755).", "r²SCAN single points in our DFT code, with a search for lower electronic states (96 atoms): 380 s on 8 vCPUs (AMD EPYC 9755).", "the phases, bands and saddle relaxed again in PBEsol, in our DFT code, with steps from PET-MAD (96 atoms): 450 s on 8 vCPUs (AMD EPYC 9755).", "PBEsol single points in our DFT code, with a search for lower electronic states (96 atoms): 124 s on 8 vCPUs (AMD EPYC 9755).", "the phases, bands and saddle relaxed again in LDA, in our DFT code, with steps from PET-MAD (96 atoms): 322 s on 8 vCPUs (AMD EPYC 9755).", "LDA single points in our DFT code, with a search for lower electronic states (96 atoms): 61 s on 8 vCPUs (AMD EPYC 9755).", "HSE06 single points in our DFT code, with a search for lower electronic states (96 atoms): 33 s on one H100.", "r²SCAN+rVV10 single points in our DFT code, with a search for lower electronic states and Berry phases (96 atoms): 641 s on 8 vCPUs (AMD EPYC 9755).", "r²SCAN single points in our DFT code, with a search for lower electronic states and Berry phases (96 atoms): 364 s on 8 vCPUs (AMD EPYC 9755).", "PBEsol single points in our DFT code, with a search for lower electronic states and Berry phases (96 atoms): 106 s on 8 vCPUs (AMD EPYC 9755).", "LDA single points in our DFT code, with a search for lower electronic states and Berry phases (96 atoms): 84 s on 8 vCPUs (AMD EPYC 9755)."]}